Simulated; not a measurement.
{"formula": "KMgScCl6", "space_group": "P-31c", "property": "band gap", "method": {"name": "HSE06, without phonons or spin–orbit coupling, but for the values that name the coupling", "program": "dft"}, "values": {"band_gap_eV": 5.76, "gap_type": "indirect", "valence_top_at": "M", "conduction_bottom_at": "Γ", "least_direct_gap_eV": 5.8, "least_direct_gap_at": "M", "band_gap_with_spin_orbit_eV": 5.76}, "structure": {"cell": {"a": 6.478, "c": 13.387}, "sites": [["K", "2b", 0, 0, 0], ["Mg", "2c", "1/3", "2/3", 0.25], ["Sc", "2d", "2/3", "1/3", 0.25], ["Cl", "12i", 0.0008, 0.3717, 0.6435]], "relaxed_in": "r²SCAN+rVV10", "starting_structure": "a calculated one from the Alexandria database"}, "ground_state": {"method": "r²SCAN+rVV10", "program": "dft", "energy_above_hull_meV_per_atom": 0, "band_gap_eV": 4.59, "magnetic_order": "none"}, "notes_on_the_results": {"notes": ["Spin–orbit coupling doesn't change the gap in r²SCAN on this structure, and so is taken not to change HSE06's."], "on_the_method": {"known_error": "In our tests on ten ionic halides to which it gave 4 to 6 eV, HSE06 was 1.1 to 2.6 eV narrower than the measured band gap."}}, "run_times": {"this_property": ["HSE06 single point with band energies (18 atoms, 12 k-points, bands at 3 k-points): 22 s on 16 vCPUs (AMD EPYC).", "r²SCAN single point, 2 runs (18 atoms): 7 s (32 k-points) and 14 s (108 k-points) on 4 vCPUs (AMD EPYC).", "r²SCAN single point with band energies, 2 runs (18 atoms, 32 k-points): 7 s (bands at 38 k-points) and 8 s (bands at 34 k-points) on 16 vCPUs (AMD EPYC).", "r²SCAN single point with band energies (18 atoms, 32 k-points, bands at 12 k-points): 11 s on 4 vCPUs (AMD EPYC).", "r²SCAN+SOC single point with band energies (18 atoms, 32 k-points, with a search for the band edges over many further k-points): 13 s on 16 vCPUs (AMD EPYC).", "Together these used 15 vCPU-minutes.", "Of these, the runs added for a study of the band edges with spin–orbit coupling (methods run: r²SCAN, r²SCAN+SOC) used 9.6 vCPU-minutes.", "A calculation may also rest on runs that weren't added for it."]}}